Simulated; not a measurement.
{"formula": "TiFePt2", "space_group": "I4/mmm", "property": "surface energy and work function", "of": {"face": "(1 0 1)", "terminations": ["Ti, with Pt at 0.87 Å beneath it as cut", "Pt, with Fe at 0.87 Å beneath it as cut"]}, "method": {"name": "r²SCAN on a slab", "program": "dft", "known_error": "In our r²SCAN tests on four faces of Fe and Ni, work functions were 0.25 to 1.0 eV too low, and Fe's mean surface energy matched measurement; other magnets' are untested."}, "notes": ["The slab was started in the crystal's magnetic order, and no other was tried at the face.", "The surface stress is rough: in our test on one face of a metal, it went from 0.8 to 1.9 N/m with the mesh and the thickness.", "The moments are sizes, for each element's outermost atoms, however deep those lie. Each is within a sphere whose radius is about 0.4 of its atom's shortest bond, so a change in that bond at the face changes the value by that alone.", "The cut breaks 24.0 Ti–Pt (2.73 Å), 12.0 Fe–Pt (2.73 Å), 12.0 Pt–Pt (2.75 Å) and 12.0 Ti–Fe (2.75 Å) bonds per nm², for the two new faces together.", "The slab's two sides differ, so its energy and stress are their means, and any pair of numbers is in the order of the terminations.", "The slab is bare and stoichiometric. A learned potential (PET-OMat) chose its cut and starting positions, from which r²SCAN relaxed it, with its middle held. A reconstruction may have been missed, and no other thickness was tried.", "The values leave out spin–orbit coupling.", "The remaining notes are on the crystal's structure and ground state.", "r²SCAN can give a metal moments that are too large, or that the real one lacks, and can choose the wrong order."], "values": {"mean_surface_energy_J_per_m2": 2.53, "work_function_eV": [3.52, 4.6], "mean_tensile_surface_stress_averaged_over_directions_N_per_m": 2.2, "outer_atoms_move_out_from_slab_middle_A": [{"Ti": -0.2}, {"Pt": -0.25}], "moment_within_spheres_of_topmost_atoms_μB": [{"Ti": 0.43, "Fe": 3.0}, {"Ti": 0.25, "Fe": 3.45}], "their_moment_within_spheres_in_the_crystal_μB": [{"Ti": 0.45, "Fe": 3.04}, {"Ti": 0.45, "Fe": 3.04}]}, "structure": {"cell": {"a": 3.887, "c": 7.648}, "sites": [["Ti", "2a", 0, 0, 0], ["Fe", "2b", 0, 0, 0.5], ["Pt", "4d", 0, 0.5, 0.25]], "relaxed_in": "r²SCAN", "starting_structure": "a calculated one from the Alexandria database", "slab": {"atoms": 12, "thickness_A": 10.4, "surface_cell": {"a": 3.89, "b": 4.71, "gamma": 114.4}}}, "ground_state": {"method": "r²SCAN", "program": "dft", "energy_above_hull_meV_per_atom": 0, "magnetic_order": "ferromagnetic"}, "notes_on_the_results": {"notes": ["Another cut of this face gives 2.58 J/m².", "The remaining notes are on the crystal's structure and ground state.", "An estimate puts this formula's other structure higher. It rests on a stored DFT result in the DFT code's r²SCAN."]}, "run_times": {"this_property": ["The learned potential PET-OMat, first guess at the structure, which DFT may not use (4 atoms): 9 s on 4 vCPUs (Intel Xeon).", "The learned potential PET-OMat, screening and relaxations of candidate slabs, 3 runs (at most 96 atoms): from 26 s (1 face) to 98 s (13 faces) on 16 vCPUs (AMD EPYC), summing to 2.5 min.", "r²SCAN relaxation in a fixed cell (20 atoms, 56 k-points, spin-polarised, cell with vacuum, 11 steps): 2.0 min on 16 vCPUs (Intel Xeon).", "r²SCAN single point (20 atoms, 120 k-points, spin-polarised, cell with vacuum): 35 s on 16 vCPUs (AMD EPYC).", "r²SCAN single point (4 atoms, 3,600 k-points, spin-polarised): 65 s on 4 vCPUs (Intel Xeon Platinum 8488C).", "r²SCAN relaxation in a fixed cell, 4 runs (spin-polarised, cell with vacuum): from 29 s (12 atoms, 100 k-points, 5 steps) to 63 s (24 atoms, 50 k-points, 5 steps) on 16 vCPUs (AMD EPYC), summing to 2.7 min.", "r²SCAN single point, 6 runs (spin-polarised): from 28 s (12 atoms, 196 k-points, cell with vacuum) to 81 s (24 atoms, 98 k-points, cell with vacuum) on 16 vCPUs (AMD EPYC), summing to 4.9 min.", "r²SCAN single point, 2 runs (4 atoms, spin-polarised): 78 s (3,332 k-points) and 89 s (3,724 k-points) on 4 vCPUs (Intel Xeon).", "Together these used 3.6 vCPU-hours.", "These runs were for 5 cuts of its faces together."]}}